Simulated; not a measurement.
{"material": "amorphous Fe₅₆Co₂₀B₁₆P₈", "nominal_atomic_percent": {"B": 16.0, "Co": 20.0, "Fe": 56.0, "P": 8.0}, "how_its_cells_were_made": "The learned potential PET-OMat-S 1.0 cooled 4 melts of about 100 atoms (starting temperature 2500 to 2700 K) at 70 to 75 K/ps, with its pressure corrected to DFT's, to 45% of their starting temperature, and then to 300 K in a few ps. VASP, in r²SCAN at one k-point, with collinear spin from a ferromagnetic start, then relaxed each glass's atoms and volume at 0 K. So fast a quench leaves more disorder than a real glass has, and the composition may really crystallise or unmix.", "cell": "Number 4 of 4. One cell's values scatter about the glass's.", "atoms_in_the_cell": {"B": 16, "Co": 20, "Fe": 56, "P": 8}, "structure": {"method": "A learned potential's quench, relaxed in r²SCAN by VASP.", "cubic_cell_side_angstrom": 10.2, "positions_angstrom": {"B": [[7.66, 5.26, 7.26], [3.9, 1.48, 4.87], [1.55, 6.96, 5.97], [8.83, 2.37, 7.63], [0.43, 9.08, 9.12], [3.9, 6.89, 2.45], [6.51, 2.31, 3.42], [2.61, 0.37, 3.99], [3.59, 2.78, 2.3], [7.61, 0.31, 9.96], [0.45, 0.06, 6.14], [3.68, 9.92, 1.19], [2.0, 2.78, 1.67], [0.02, 6.48, 2.03], [6.72, 1.89, 9.86], [7.85, 7.4, 10.01]], "Co": [[1.77, 7.29, 8.72], [8.55, 8.92, 8.92], [0.75, 5.48, 7.34], [4.9, 3.55, 9.28], [3.11, 4.33, 0.78], [7.46, 0.82, 7.97], [0.69, 5.51, 10.14], [7.14, 7.26, 7.38], [4.35, 8.09, 0.9], [6.47, 6.78, 1.3], [9.05, 4.25, 8.81], [1.3, 0.98, 9.71], [7.03, 4.18, 2.6], [4.4, 0.82, 2.94], [3.02, 8.78, 2.86], [2.17, 1.21, 5.9], [2.05, 0.64, 2.01], [9.14, 3.69, 1.33], [7.15, 3.76, 0.18], [2.0, 9.01, 0.35]], "Fe": [[1.82, 9.88, 7.79], [0.13, 1.87, 1.93], [3.52, 1.73, 0.41], [8.97, 2.07, 9.7], [4.74, 2.84, 6.65], [2.19, 2.52, 3.75], [2.61, 3.66, 6.03], [4.44, 9.41, 4.82], [9.67, 10.18, 0.56], [8.98, 3.96, 6.24], [3.03, 4.9, 3.1], [5.45, 2.67, 1.51], [8.66, 2.66, 3.79], [3.87, 6.26, 9.65], [5.39, 7.0, 5.57], [0.5, 0.79, 4.15], [0.85, 4.5, 2.3], [1.71, 8.97, 5.1], [0.56, 8.88, 2.43], [9.82, 0.51, 7.99], [7.63, 8.98, 1.25], [6.81, 3.95, 5.19], [9.41, 9.03, 4.84], [5.63, 0.29, 0.77], [8.75, 1.26, 5.83], [1.04, 3.23, 10.07], [6.78, 0.15, 3.29], [0.68, 2.78, 7.63], [5.27, 1.2, 8.55], [8.65, 7.65, 2.94], [9.02, 5.21, 3.48], [9.16, 6.56, 8.52], [4.74, 3.11, 3.97], [7.02, 8.6, 4.98], [3.87, 9.44, 9.09], [0.2, 8.2, 6.99], [6.76, 5.7, 9.23], [2.89, 1.99, 8.24], [7.68, 1.62, 1.6], [6.97, 3.23, 7.84], [5.73, 9.3, 7.06], [0.91, 4.96, 5.0], [2.11, 6.79, 1.46], [5.24, 5.61, 3.28], [8.91, 6.5, 5.73], [2.64, 4.4, 8.55], [10.01, 7.73, 0.36], [3.17, 6.94, 4.49], [5.55, 8.19, 3.02], [3.14, 5.95, 6.81], [3.31, 8.3, 6.74], [8.59, 5.82, 0.86], [0.8, 7.0, 3.87], [6.07, 1.26, 5.37], [5.41, 5.08, 7.38], [6.16, 8.59, 9.49]], "P": [[5.34, 4.94, 0.94], [8.12, 9.26, 6.8], [3.94, 0.43, 6.86], [8.98, 0.09, 2.86], [7.11, 6.46, 3.96], [0.47, 2.72, 5.26], [4.96, 7.29, 7.93], [4.44, 4.86, 5.28]]}}, "density": {"method": "The volume that VASP's r²SCAN gave after the learned potential's quench.", "known_error": "Against 31 measured amorphous metals it was 3% high on average, and its root-mean-square error in a change was 9%.", "g_per_cm3": 7.4}}